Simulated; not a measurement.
{"formula": "IrPd5Zn6", "space_group": "Cmmm", "property": "plasma frequency and Fermi velocity", "method": {"name": "r²SCAN", "program": "The DFT code and BoltzTraP2 26.3.1", "known_error": "In our tests on 28 metals, its plasma frequencies missed the measured ones by 13% in the median and were mostly too high, most of all in the magnets Fe and FeSn, at 1.7 and 2.6 times the measured."}, "notes": ["BoltzTraP2 interpolated the bands from 516 irreducible k-points. The sums over the Fermi surface are at 300 K, without spin–orbit coupling. The plasma frequency is Drude's, unscreened. All electrons are taken to have one mean free path λ, which isn't calculated. Correlations that make electrons heavier are left out."], "values": {"plasma_frequency_eV": 5.51, "rms_fermi_velocity_1e5_m_per_s": 7.74, "resistivity_times_mean_free_path_1e-16_ohm_m2": 13.9, "lowest_plasma_frequency_eV": 5.26, "highest_plasma_frequency_eV": 5.8, "resistivity_times_mean_free_path_along_best_axis_1e-16_ohm_m2": 12.2, "resistivity_times_mean_free_path_along_worst_axis_1e-16_ohm_m2": 15.2}, "structure": {"cell": {"a": 4.296, "b": 12.892, "c": 5.988}, "sites": [["Ir", "2a", 0, 0, 0], ["Pd", "2d", 0, 0, 0.5], ["Pd", "4i", 0, 0.3321, 0], ["Pd", "4j", 0, 0.3308, 0.5], ["Zn", "4l", 0, 0.5, 0.2471], ["Zn", "8n", 0, 0.1646, 0.2483]], "relaxed_in": "r²SCAN", "starting_structure": "a calculated one from the Alexandria database"}, "ground_state": {"method": "r²SCAN", "program": "dft", "energy_above_hull_meV_per_atom": 1, "magnetic_order": "none"}, "notes_on_the_results": {"notes": ["The plasma frequency is 5.80 eV along a, 5.47 along b and 5.26 along c, with a root mean square of 5.51. On their own k-mesh, these sums have 0.27 states per eV and atom at the Fermi level.", "The resistivity times λ is 12.2 × 10⁻¹⁶ Ω m² along a, 14.7 along b and 15.2 along c, with a harmonic mean of 13.9."]}, "run_times": {"this_property": ["r²SCAN single point with band energies, 5 runs (12 atoms, 270 k-points): from 11 s (bands at 88 k-points) to 21 s (bands at 516 k-points) on 16 vCPUs (AMD EPYC), summing to 87 s.", "BoltzTraP2, band interpolation and Boltzmann transport, 3 runs (12 atoms, 6 bands): from 11 s (88 irreducible k-points) to 22 s (516 irreducible k-points) on 4 vCPUs (Intel Xeon), summing to 44 s.", "Together these used 26 vCPU-minutes."]}}